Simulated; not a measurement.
{"formula": "BiFe2GaO6", "space_group": "C2/c", "property": "orbital make-up of the electronic states", "method": {"name": "r²SCAN+U (U = 2.5 eV on Fe), with Löwdin's projections of the states", "program": "our DFT code", "known_error": "In our tests on eleven compounds of Cr to Ni, VASP's U, which acts on other orbitals than our DFT code's, gave the d states 1 to 9 points more of the valence edge, in one made the lowest empty state another band's, and moved the d states' centre up by up to 0.4 eV and the anion's p down by up to 0.6 in the five where those were compared, while another choice of orbitals often changes a share by 10 to 60% of itself."}, "notes": ["Our DFT code projects the states on free atoms' orbitals, made orthogonal by Löwdin's method, and our own script averages over energy, so counts and shares are approximate.", "A shell's centre is the mean energy of the middle 80% of its filled states, over all its element's atoms, and its marks are the means around their 10% and 90% points. Its count includes its share of the bonds, so a formally empty shell has one too.", "What a shell has below the lowest energy that is counted, as in the 2s bands of N, O and F, is left out, so its count can be short.", "Energies are from the valence-band top, and states are counted down to −12 eV, or −17 for Bi 6s and Ga 4s. A shell may have gaps between its marks, so its centre is a mean and needn't be a level. Weight in a distant band can pull a mark far out, and the centre too.", "The U lowers the filled states of the shell that it acts on and raises the empty ones, so these figures depend on its size.", "The shares of the highest filled and the lowest empty state are means over any states that are degenerate with them. Those within 0.3 eV can differ, since a flatter band nearby can outweigh that state.", "The rest of the states lies in shells that aren't named, such as most elements' outer s, or in no orbital, as between the atoms. Most metals' empty p shells aren't projected on, so their neighbours' counts and shares take in part of that weight.", "These states are calculated without spin–orbit coupling, which would split Bi 6p.", "The remaining notes are on the crystal's structure and ground state.", "In our tests on oxides, the gap in r²SCAN with a U missed measured ones by 0.5 eV on average, and was about as often too wide as too narrow.", "With spin–orbit coupling a gap in r²SCAN+U is usually too narrow, so it needn't be nearer the real one than the gap without.", "r²SCAN+U can choose the wrong magnetic order, or give one to a crystal that really has none."], "values": {"filled_shells": {"Bi 6s": {"electrons_per_atom": 1.8, "centre_eV": -8.62, "lower_mark_eV": -10.1, "upper_mark_eV": -0.9}, "Bi 6p": {"electrons_per_atom": 1.2, "centre_eV": -3.85, "lower_mark_eV": -5.5, "upper_mark_eV": -2.0}, "Fe 3d": {"electrons_per_atom": 5.7, "centre_eV": -5.35, "lower_mark_eV": -6.8, "upper_mark_eV": -1.5}, "Ga 4s": {"electrons_per_atom": 0.5, "centre_eV": -5.9, "lower_mark_eV": -7.0, "upper_mark_eV": -3.7}, "Ga 4p": {"electrons_per_atom": 0.7, "centre_eV": -3.87, "lower_mark_eV": -6.3, "upper_mark_eV": -2.0}, "O 2p": {"electrons_per_atom": 5.1, "centre_eV": -2.8, "lower_mark_eV": -5.8, "upper_mark_eV": -0.7}}, "shares_within_0.3_eV_of_the_valence_band_top_percent": {"O 2p": 75, "Fe 3d": 18, "Bi 6s": 3, "Bi 6p": 1, "the rest": 3}, "shares_within_0.3_eV_of_the_conduction_band_bottom_percent": {"Fe 3d": 69, "Bi 6p": 19, "O 2p": 7, "Ga 4p": 1, "the rest": 4}, "shares_of_the_highest_filled_state_percent": {"O 2p": 78, "Fe 3d": 19, "Bi 6s": 1, "the rest": 2}, "shares_of_the_lowest_empty_state_percent": {"Bi 6p": 42, "Fe 3d": 38, "O 2p": 6, "Ga 4p": 4, "Ga 4s": 1, "the rest": 9}}, "structure": {"cell": {"a": 9.074, "b": 10.951, "c": 6.173, "beta": 116.18}, "sites": [["Bi", "4e", 0, 0.1012, 0.25], ["Fe", "8f", 0.1311, 0.4211, 0.1665], ["Ga", "4e", 0, 0.804, 0.25], ["O", "8f", 0.1005, 0.2566, 0.0542], ["O", "8f", 0.1236, 0.4449, 0.4671], ["O", "8f", 0.1234, 0.0743, 0.6819]], "relaxed_in": "r²SCAN+U (U = 2.5 eV on Fe)", "starting_structure": "a calculated one from the Alexandria database"}, "ground_state": {"method": "r²SCAN+U", "program": "our DFT code", "energy_above_hull_meV_per_atom": 119, "magnetic_order": "antiferromagnetic"}, "run_times": {"this_property": ["Our DFT code, r²SCAN+U single point with density of states (20 atoms, 80 k-points, 810-point k-mesh for the density of states, spin-polarised): 4.7 min on 16 vCPUs (AMD EPYC)."]}}